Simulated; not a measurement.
{"formula": "As2Se3", "space_group": "Pnma", "property": "surface energy and band edges", "of": {"face": "(1 0 0)", "termination": "Se, with AsSe at 0.90 Å beneath it as cut"}, "method": {"name": "r²SCAN+rVV10 on a slab, with HSE06 for the band edges that are marked so", "program": "dft", "known_error": "In our tests on ten faces, ionisation energies were on average 0.4 eV off in HSE06 and 0.8 in r²SCAN, and up to 1.1 and 1.7 too low (MgO), and seven faces' affinities 0.3 and 0.4 eV off on average, and up to 0.9 and 1.2; the surface energy is untested."}, "notes": ["Layers, chains or molecules can stay where the learned potential left them, with forces under the limit, so the outer atoms' moves are unsure.", "The cut breaks no bond between nearest neighbours.", "The slab is bare and stoichiometric. A learned potential (PET-OMat) chose its cut and starting positions, from which r²SCAN+rVV10 relaxed it, with its middle held. A reconstruction may have been missed."], "caution": "The crystal's structure or ground state is in some doubt; see the notes after the results.", "structure": {"cell": {"a": 11.735, "b": 3.711, "c": 11.447}, "sites": [["As", "4c", 0.0521, 0.25, 0.1738], ["As", "4c", 0.3696, 0.25, 0.9599], ["Se", "4c", 0.0564, 0.25, 0.6239], ["Se", "4c", 0.2081, 0.25, 0.313], ["Se", "4c", 0.3675, 0.25, 0.5557]], "relaxed_in": "r²SCAN+rVV10", "starting_structure": "a calculated one from the Open Quantum Materials Database", "slab": {"atoms": 40, "thickness_A": 23.5, "surface_cell": {"a": 3.71, "b": 11.45, "gamma": 90.0}}}, "values": {"surface_energy_J_per_m2": 0.21, "ionisation_energy_eV": 5.31, "electron_affinity_eV": 4.42, "ionisation_energy_hse06_eV": 5.48, "electron_affinity_hse06_eV": 4.21, "gap_at_face_eV": 0.9, "tensile_surface_stress_averaged_over_directions_N_per_m": 0.3, "outer_atoms_move_out_from_slab_middle_A": {"Se": 0.02}}, "ground_state": {"method": "r²SCAN+rVV10", "program": "dft", "energy_above_hull_meV_per_atom": 34, "magnetic_order": "none"}, "notes_on_the_results": {"notes": ["The remaining notes are on the crystal's structure and ground state.", "The crystal lies 34 meV per atom above another structure of this formula, a measured one (COD 9011471) in space group P2_1/c, whose strongest bonds, judged by their lengths, form layers.", "At its size, the gap in r²SCAN+rVV10 is typically 20 to 40% too narrow, by our tests, and can be under half the real one."]}, "run_times": {"this_property": ["The learned potential PET-OMat, first guess at the structure, which DFT may not use (20 atoms): 10 s on 4 vCPUs (AMD EPYC).", "The learned potential PET-OMat, screening and relaxations of candidate slabs, 4 runs: from 64 s (at most 128 atoms, 1 face) to 15 min (at most 128 atoms, 13 faces) on 16 vCPUs (AMD EPYC), summing to 23 min.", "r²SCAN+rVV10 relaxation in a fixed cell, 6 runs (cell with vacuum): from 15 s (20 atoms, 12 k-points, 6 steps) to 3.5 min (60 atoms, 6 k-points, 10 steps) on 16 vCPUs, summing to 10 min.", "r²SCAN+rVV10 single point, 2 runs (20 atoms, cell with vacuum): 30 s (10 k-points) and 47 s (24 k-points) on 4 vCPUs (Intel Xeon).", "r²SCAN+rVV10 single point, 10 runs: from 11 s (20 atoms, 80 k-points) to 2.3 min (60 atoms, 16 k-points, cell with vacuum) on 16 vCPUs, summing to 7.7 min.", "r²SCAN+rVV10 single point with band energies, 3 runs (cell with vacuum): from 1.7 min (40 atoms, 24 k-points, bands at 21 k-points) to 2.5 min (80 atoms, 16 k-points, bands at 15 k-points) on 16 vCPUs, summing to 6.1 min.", "r²SCAN+rVV10 single point with band energies, 2 runs (20 atoms, bands at 1 k-point): 29 s (32 k-points) and 36 s (48 k-points) on 4 vCPUs (Intel Xeon).", "HSE06 single point with band energies (20 atoms, 32 k-points, bands at 4 k-points): 58 s on 32 vCPUs (AMD EPYC).", "HSE06 single point, 3 runs (cell with vacuum): from 48 s (20 atoms, 10 k-points) to 9.2 min (60 atoms, 5 k-points) on 16 vCPUs, summing to 13 min.", "Together these used 17 vCPU-hours.", "These runs were for 3 cuts of its faces together."]}}